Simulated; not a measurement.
{"formula": "Ca5Sn3Br", "space_group": "C2/m", "property": "electric field gradients and quadrupole couplings", "method": {"name": "r²SCAN", "program": "dft", "known_error": "In our tests on 74 crystals, 83 quadrupole couplings of various elements lay typically 10% from the measured ones, and within 25% four times in five, though small ones can be far off."}, "notes": ["The gradients are for atoms at rest. Vzz is the tensor's principal value of largest size. A coupling is the size of eQVzz/h, for the isotope's tabulated quadrupole moment Q (Stone, IAEA, INDC(NDS)-0833, 2021). A site's number counts its element's sites in the structure's order.", "Spin–orbit coupling is left out, which can move the gradients at and beside Sn. In our tests it moved some heavy elements' by next to nothing, and Bi's in Bi₂Se₃ by over half."], "caution": "Some of these results are doubtful; see the notes after them.", "structure": {"cell": {"a": 9.524, "b": 16.288, "c": 6.933, "beta": 93.95}, "sites": [["Ca", "4g", 0, 0.3222, 0], ["Ca", "4h", 0, 0.3459, 0.5], ["Ca", "4i", 0.2641, 0, 0.2502], ["Ca", "8j", 0.133, 0.1309, 0.739], ["Sn", "4i", 0.4046, 0, 0.8089], ["Sn", "8j", 0.2032, 0.2032, 0.3012], ["Br", "2a", 0, 0, 0], ["Br", "2c", 0, 0, 0.5]], "relaxed_in": "r²SCAN", "starting_structure": "a guess, made by putting other elements into another crystal's structure, and relaxing or resizing it with learned potentials"}, "values": {"sites": {"Ca1": {"Vzz_1e21_V_per_m2": 1.58, "asymmetry": 0.42, "isotope": "43Ca", "quadrupole_coupling_size_MHz": 1.56, "highest_NQR_line_MHz": 0.328}, "Ca2": {"Vzz_1e21_V_per_m2": -1.72, "asymmetry": 0.13, "isotope": "43Ca", "quadrupole_coupling_size_MHz": 1.7, "highest_NQR_line_MHz": 0.363}, "Ca3": {"Vzz_1e21_V_per_m2": 2.05, "asymmetry": 0.13, "isotope": "43Ca", "quadrupole_coupling_size_MHz": 2.02, "highest_NQR_line_MHz": 0.432}, "Ca4": {"Vzz_1e21_V_per_m2": 2.43, "asymmetry": 0.1, "isotope": "43Ca", "quadrupole_coupling_size_MHz": 2.4, "highest_NQR_line_MHz": 0.514}, "Sn1": {"Vzz_1e21_V_per_m2": 27.7, "asymmetry": 0.07}, "Sn2": {"Vzz_1e21_V_per_m2": 30.8, "asymmetry": 0.13}, "Br1": {"Vzz_1e21_V_per_m2": -5.17, "asymmetry": 0.87, "Vzz_axis": "at 74° to its shortest bond (to Ca)", "isotope": "79Br", "quadrupole_coupling_size_MHz": 38.6, "highest_NQR_line_MHz": 21.6}, "Br2": {"Vzz_1e21_V_per_m2": -4.2, "asymmetry": 0.99, "isotope": "79Br", "quadrupole_coupling_size_MHz": 31.4, "highest_NQR_line_MHz": 18.1}}}, "ground_state": {"method": "r²SCAN", "program": "dft", "energy_above_hull_meV_per_atom": 5, "magnetic_order": "none"}, "notes_on_the_results": {"notes": ["By Löwdin's projections, Br1's p orbital along the axis of Vzz holds 1.83 electrons, and the two across it 1.80 each on average; Br2's p orbital along the axis of Vzz holds 1.82 electrons, and the two across it 1.79 each on average. These counts move charge from anions to cations, so they compare only between sites with like neighbours, and to about 0.03 electron. In our tests an imbalance of under 0.2 electron followed the gradient poorly.", "Where the asymmetry is near 1, Vzz's sign and axis say little.", "The remaining notes are on the crystal's structure and ground state.", "The crystal's relaxation began in space group P-1 with 18 atoms in the primitive cell, and ended within 0.03 Å of the higher symmetry of space group C2/m.", "In r²SCAN, a gap as narrow as this crystal's is often half the real one, or less."]}, "run_times": {"this_property": ["r²SCAN single point with electric field gradients (18 atoms, 80 k-points): 15 s on 16 vCPUs (Intel Xeon).", "r²SCAN single point (18 atoms, 80 k-points): 25 s on 16 vCPUs (Intel Xeon).", "Together these used 11 vCPU-minutes."]}}